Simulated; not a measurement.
{"formula": "Li2Sn5Cl12", "space_group": "C2/m", "property": "relaxed structure and formation energy", "method": {"name": "r²SCAN+rVV10", "program": "dft", "known_error": "On layered crystals in our tests, it missed measured formation enthalpies by 0.08 eV per atom and volumes by 1.9% on average. Its competing phases and elements may have used any of our builds. Put on one zero, their energies agreed within 0.13 meV per atom in nine of ten, but about one magnetic run in fifty ended in another state."}, "notes": ["A learned potential took the relaxation's first steps, and DFT finished it. No distortion of lower symmetry was looked for, except any that an order of spins or orbitals brings, so the crystal may be unstable against one.", "The values with spin–orbit coupling rest on a further run, with no atom moved. All the others leave it out.", "The hull is built from a list of measured and predicted phases of these elements, in the same method. Most of those were relaxed by a learned potential and then loosely by DFT, which in a few left the potential's cell as it was.", "A label such as Sn1 counts that element's sites, in the structure's order.", "The formation energy is relative to bcc Li, grey Sn and Cl₂ molecules.", "Our list of phases has no other structure of this formula, so none was compared.", "The gap of a halide in r²SCAN+rVV10 is typically 25 to 35% too narrow, by our tests."], "values": {"formation_energy_eV_per_atom": -1.358, "energy_above_hull_meV_per_atom": 52, "cohesive_energy_eV_per_atom": 3.27, "band_gap_eV": 2.37, "gap_is_direct": false, "least_direct_gap_eV": 2.57, "density_g_per_cm3": 3.4, "volume_Å3_per_atom": 26.57, "magnetic_order": "none", "formation_energy_with_spin_orbit_eV_per_atom": -1.349, "band_gap_with_spin_orbit_eV": 2.31, "least_direct_gap_with_spin_orbit_eV": 2.5, "dimensions_of_bonding": 2, "is_polar": false, "nearest_neighbours_Å": {"Li–Cl": 2.39, "Sn–Cl": 2.63}, "neighbours": {"Li": "6 Cl (2 at 2.39, 2 at 2.51 and 2 at 2.79 Å) [LiCl₆ octahedron, uneven bonds, angles 82 to 96°]", "Sn1": "6 Cl (2 at 2.72 and 4 at 2.87 Å) [SnCl₆ octahedron, angles 84 to 96°]", "Sn2": "5 Cl (2 at 2.63, 1 at 2.70 and 2 at 3.16 Å) [2 more Cl at 3.32 Å]", "Sn3": "7 Cl (3 at 2.72 to 2.73 and 4 at 3.11 to 3.14 Å)", "Cl1": "2 Li at 2.39 Å (87° apart) and 1 Sn at 2.72 Å", "Cl2": "2 Sn at 2.70 and 2.73 Å and 2 Li at 2.79 Å", "Cl3": "3 Sn (1 at 2.72, 1 at 2.87 and 1 at 3.16 Å)", "Cl4": "1 Li at 2.51 Å and 3 Sn (1 at 2.63, 1 at 3.11 and 1 at 3.14 Å)"}, "shortest_distances_of_other_pairs_Å": {"Li–Li": 3.3, "Li–Sn": 3.97}, "lowest_mixture_of_other_formulas": [{"formula": "SnCl2", "space_group": "Pnma", "share_of_atoms": 0.789, "formation_energy_eV_per_atom": -1.218, "structure_is_from": "the Materials Project"}, {"formula": "LiCl", "space_group": "Fm-3m", "share_of_atoms": 0.21, "formation_energy_eV_per_atom": -2.126, "structure_is_from": "the Materials Project"}], "energy_above_that_mixture_meV_per_atom": 52}, "structure": {"cell": {"a": 15.846, "b": 7.494, "c": 8.904, "beta": 107.32}, "sites": [["Li", "4g", 0, 0.2199, 0], ["Sn", "2c", 0, 0, 0.5], ["Sn", "4i", 0.3191, 0, 0.6828], ["Sn", "4i", 0.3272, 0, 0.1862], ["Cl", "4i", 0.0068, 0, 0.8092], ["Cl", "4i", 0.4972, 0, 0.7919], ["Cl", "8j", 0.1407, 0.2569, 0.5771], ["Cl", "8j", 0.1645, 0.2608, 0.0942]], "relaxed_in": "r²SCAN+rVV10", "before_relaxation": {"source": "a calculated one from the Alexandria database", "space_group": "C2/m", "cell": {"a": 16.069, "b": 7.635, "c": 9.043, "beta": 107.01}, "sites": [["Li", "4g", 0, 0.2168, 0], ["Sn", "2c", 0, 0, 0.5], ["Sn", "4i", 0.3206, 0, 0.6858], ["Sn", "4i", 0.3279, 0, 0.1867], ["Cl", "4i", 0.0036, 0, 0.8065], ["Cl", "4i", 0.4984, 0, 0.7941], ["Cl", "8j", 0.1429, 0.2548, 0.5781], ["Cl", "8j", 0.1646, 0.2642, 0.0906]]}}, "notes_on_the_results": {"notes": ["Through its 6 Cl, Li shares edges with 2 Li and 4 Sn, and corners with 4 Sn. Through its 6 Cl, Sn1 shares corners with 4 Li and 8 Sn (Sn–Cl–Sn 122 to 126°). Through its 5 Cl, Sn2 shares edges with 2 Li and 2 Sn, and corners with 5 Sn (Sn–Cl–Sn 110 to 164°). Through its 7 Cl, Sn3 shares edges with 2 Li and 4 Sn, and corners with 2 Li and 5 Sn.", "The strongest bonds, judged by their lengths, form layers, and the shortest contact between those is Sn–Cl at 3.14 Å.", "No moments survive from a start with parallel spins.", "The band gap is indirect, from the zone-boundary point k = (0.5, 0.5, −0.5) to the zone-boundary point k = (1, 0, 0). The least direct gap lies at a point near k = (0.85, 0.02, −0.56). Here k is in the reciprocal axes of the conventional cell."]}, "run_times": {"relaxation_and_ground_state": ["The learned potential PET-MAD, first guess at the structure, which DFT may not use (19 atoms): 21 s on 4 vCPUs (AMD EPYC).", "r²SCAN+rVV10 single point (19 atoms, 3×3×3 k-mesh, spin-polarised): 9 s on 16 vCPUs (Intel Xeon).", "r²SCAN+rVV10 single point (19 atoms, 15 k-points): 10 s on 4 vCPUs (Intel Xeon).", "r²SCAN+rVV10 relaxation, 2 runs (19 atoms): 15 s (96 k-points, 2 steps) and 22 s (3×3×3 k-mesh, 10 steps) on 16 vCPUs (Intel Xeon).", "r²SCAN+rVV10 single point with band energies, 3 runs (19 atoms, 3×3×3 k-mesh): from 17 s (bands at 44 k-points) to 32 s (bands at 67 k-points) on 16 vCPUs (Intel Xeon), summing to 71 s.", "r²SCAN+rVV10+SOC single point with band energies (19 atoms, 15 k-points, bands at 13 k-points): 23 s on 16 vCPUs (Intel Xeon).", "Together these used 39 vCPU-minutes."]}}